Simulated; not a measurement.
{"formula": "Y4N2Se2S", "space_group": "C2/m", "property": "large polarons", "method": {"name": "r²SCAN, by Fröhlich's model and Feynman's solution of it, from the band masses, the Born charges and the vibrations at Γ", "program": "dft", "known_error": "In our tests on six simple semiconductors and halides, the electrons' coupling lay within 20% of the value that follows from measurements in five (listed by Devreese, arXiv:cond-mat/0004497) and was half of it in CuCl (whose measured phonon we took from memory), and holes, edges of d or f bands and compounds of Pb, Bi or Po weren't tested."}, "notes": ["Spin–orbit coupling is left out. Where an edge is made of the levels of Se, other than s levels, it can change that carrier's mass severalfold, and the other values change with the mass.", "Masses are in electron masses, at the polar phonons' energy from each band edge, and α is the Fröhlich coupling. The model leaves out short-range forces, which can trap a carrier whatever its α.", "Here k is in the reciprocal vectors of the cell that is given.", "The remaining notes are on the crystal's structure and ground state.", "The gap in r²SCAN is typically 20 to 30% too narrow, by our tests."], "values": {"electron_frohlich_coupling": 1.72, "electron_polaron_binding_meV": 78, "electron_polaron_mass_m_e": 1.5, "hole_frohlich_coupling": 1.72, "hole_polaron_binding_meV": 78, "hole_polaron_mass_m_e": 1.4, "mean_longitudinal_polar_phonon_meV": 44}, "structure": {"cell": {"a": 13.254, "b": 3.905, "c": 10.077, "beta": 129.8}, "sites": [["Y", "4i", 0.241, 0, 0.3561], ["Y", "4i", 0.4415, 0, 0.1438], ["N", "4i", 0.3531, 0, 0.6403], ["Se", "4i", 0.165, 0, 0.7725], ["S", "2a", 0, 0, 0]], "relaxed_in": "r²SCAN", "starting_structure": "a calculated one, made by putting other elements into a structure from the Materials Project or the Crystallography Open Database and relaxing it with the learned potential PET-OMat"}, "ground_state": {"method": "r²SCAN", "program": "dft", "energy_above_hull_meV_per_atom": 0, "magnetic_order": "none"}, "notes_on_the_results": {"notes": ["ε∞ is 6.18 and ε₀ is 14.7, and 1/ε∞ − 1/ε₀, as a mean over directions, is 0.0932. The longitudinal polar modes that screen most lie between 21 and 82 meV. One mean stands for them only roughly.", "Electrons, at a point near k = (0.72, 0, −0.82): the conductivity mass is 0.96, and α uses ⟨√m⟩² = 1.0. Summed over the polar modes, α is 1.72, and with a mean phonon of 44 meV the length √(ħ/2mω) is 9.3 Å. The polaron is bound by 77.9 meV, and its mass is 1.5. With the band's anisotropy, the coupling adds to the polaron's mass, to first order, as α = 2.18 would in a round band. By direction and band, the masses run from about 0.40 to 4.6 or more, so one mass stands for them only roughly. At 0.40 Å⁻¹ from this edge the band is still within 0.04 eV of it, where even the heaviest fitted mass would put it 0.13 eV away. So the band is flatter along that way than the model takes it to be, or has another valley there, and these carriers' values are rough.", "Holes, at the zone-boundary point k = (1, 0, −0.5): the conductivity mass is 0.91, and α uses ⟨√m⟩² = 1.0. Summed over the polar modes, α is 1.72, and with a mean phonon of 44 meV the length √(ħ/2mω) is 9.1 Å. The polaron is bound by 78.0 meV, and its mass is 1.4. With the band's anisotropy, the coupling adds to the polaron's mass, to first order, as α = 2.13 would in a round band. By direction and band, the masses run from about 0.45 to 3.6 or more, so one mass stands for them only roughly.", "Each band within 0.12 eV of an edge is calculated out to 0.4 Å⁻¹ from it, and interpolated smoothly between the calculated directions. The conductivity mass is from the carriers' mean squared speed in those bands, by Boltzmann's weights. Their kT is set to two fifths of the phonons' energy, so that a parabolic band's current would be carried at that energy.", "For the coupling and the range of masses, a band is taken as a parabola in each direction, which understates α and the polaron's mass where it flattens further out. Where it doesn't reach the phonons' energy, the parabola is fitted where it comes nearest to that, and is rough. In the coupling, a split-off band counts by its Boltzmann factor at 300 K, or is left out if it's over 0.04 eV away and flat in some direction. A polaron's mass is the conductivity mass times the factor that Feynman's whole solution gives for the ellipsoid that best fits its band."]}, "run_times": {"this_property": ["r²SCAN DFPT Γ-point phonons, permittivity and Born charges with their ground state (9 atoms, 81 k-points, further k-points of its own for the field's response): 26 s on 16 vCPUs (AMD EPYC).", "r²SCAN single point with band energies (9 atoms, 48 k-points, bands at 197 k-points): 11 s on 16 vCPUs (AMD EPYC).", "r²SCAN single point with band energies, 2 runs (9 atoms, 48 k-points): 5 s (bands at 1 k-point) and 22 s (bands at 105 k-points) on 4 vCPUs (AMD EPYC).", "Together these used 12 vCPU-minutes."]}}